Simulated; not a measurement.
{"formula": "Mg3Nb6O11", "space_group": "P-3m1", "property": "barrier to an ion's migration", "of": {"ion": "Mg", "charge": 2, "mechanism": "vacancy", "path": "the easiest"}, "method": {"name": "HSE06 in a supercell, on paths from nudged elastic bands in the learned potential PET-MAD", "program": "The DFT code, with UPET 0.3.1 and ASE 3.30 for the paths", "known_error": "In our tests on 21 barriers of charged defects in insulators, nearly all of them vacancies, HSE06 missed the measured one by 0.16 eV on average and was too low in 17, where r²SCAN missed by 0.13 eV."}, "notes": ["The barrier is the least energy, above the lowest form of one isolated vacancy, at which the hops that were found join into an endless path. The energy to make the vacancy, its binding to other defects, and zero-point motion are left out.", "The supercell has 60 atoms and repeats every 9.6 Å, with the crystal's lattice held. The vacancy is made by removing Mg²⁺, against a uniform background charge, so no polaron goes with it. The lattice is r²SCAN's, and HSE06's own could give another barrier. The potential has no notion of charge, so its own energies may be those of another charge.", "The potential's own values, the hops' lengths and the size corrections come from structures that the learned potential PET-MAD relaxed and DFT didn't. The potential was trained on r²SCAN, and has no notion of charge.", "Each energy has its own size correction, for the strain between the defect and its periodic copies, which the potential finds in a cell of 240 atoms. By a sum over point charges, the charge's interaction with its copies makes the barrier too high by about 0.8 eV divided by the static permittivity, which wasn't calculated.", "HSE06 samples the supercell's whole zone with a mesh of 9 k-points.", "An element's sites are numbered in the order in which the structure lists them.", "The search follows a limited number of forms and hops, and can miss a lower path.", "Fixed settings of the search for hops, unless a run says otherwise: BFGS relaxes the defect's forms to 0.015 eV/Å or for 150 steps, whichever comes first. A band starts with 5 to 9 images between its ends, and has springs of 1 eV/Å² and the improved tangent. FIRE moves it to 0.3 eV/Å or for 25 steps, and then, with its top image climbing and looser limits for the others, to 0.04 eV/Å or for 80 steps. A band that passes a resting place is split there. A top image that hasn't settled is then moved on its own, by BFGS. A hop is given up if its ends relax to other places, if over 0.12 eV/Å is left on its top image, or if an atom jumps over 2.2 Å between images. In a larger cell BFGS relaxes each form and saddle to 0.01 eV/Å or for 110 steps, with a saddle kept from moving along its band. Any band still running 120 minutes into the search is stopped, and so is any relaxation at 180 minutes.", "Fixed settings of DFT's correction of a hop: it takes up to 10 quasi-Newton steps, which start from the potential's force constants and move no atom over 0.2 Å. They end once the next is predicted to change the energy by under 0.02 eV, or 0.06 after the last that is allowed, and that change is added. A saddle whose first forces reach 0.15 eV/Å (rms) is also tested by a step off it, if any step is left. HSE06 takes its own such steps after the semilocal functional's, from that one's geometry and force constants wherever it has settled the cell."], "values": {"barrier_eV": 1.18, "path_crosses_the_crystal": "in the ab plane", "hops_calculated_in_DFT": [{"between": "Mg2 and the split form on Mg2/Mg2", "length_Å": 1.83, "direction": "along ⟨−2 2 1⟩", "saddle_above_the_lowest_form_eV": 1.18}, {"between": "the split form on Mg2/Mg2 and the split form on Mg2/Mg2", "atoms_move_by_Å": [1.83, 1.83], "saddle_above_the_lowest_form_eV": 1.39}], "neighbours_of_the_moving_ion": {"at_the_limiting_saddle": "3 O at 1.93 Å", "nearest_other_atom_there": "O at 2.84 Å", "nearest_O_there_had_they_not_moved": "1.89 Å", "nearest_O_when_it_is_on_its_lattice_site": "4 at 1.99 Å"}, "size_correction_in_the_barrier_eV": 0.0, "by_the_learned_potential_alone": {"barrier_eV": 1.22, "energies_along_the_limiting_hop_without_size_correction_eV": [0.8, 0.95, 1.16, 1.22, 1.11, 0.93, 0.82], "limiting_hop_bows_by_Å": 0.0}}, "structure": {"cell": {"a": 6.049, "c": 7.467}, "sites": [["Mg", "1a", 0, 0, 0], ["Mg", "2d", "1/3", "2/3", 0.0765], ["Nb", "6i", 0.1544, 0.8456, 0.653], ["O", "2d", "1/3", "2/3", 0.8123], ["O", "3f", 0.5, 0, 0.5], ["O", "6i", 0.1559, 0.8441, 0.1733]], "relaxed_in": "r²SCAN", "starting_structure": "a measured one from the Crystallography Open Database"}, "ground_state": {"method": "r²SCAN", "program": "dft", "energy_above_hull_meV_per_atom": 0, "magnetic_order": "none"}, "notes_on_the_results": {"notes": ["As the potential relaxes it, without DFT, the vacancy is lowest at Mg1. It is 0.84 eV higher at Mg2; and 0.86 eV higher when split, with one Mg between two empty sites, Mg2 and Mg2, that lie 3.67 Å apart (that Mg has 6 O at 2.16 to 2.19 Å and 4 Nb at 3.19 Å).", "For comparison, r²SCAN by the DFT code puts the limiting saddle 1.31 eV above the same form of the vacancy, with the same correction for the cell's size, where HSE06 has 1.18.", "On the vacancy as r²SCAN had relaxed it, HSE06 found forces of 0.22 eV/Å (rms), and took 1 step, which moved atoms by up to 0.03 Å. On the saddle as r²SCAN had relaxed it, HSE06 found forces of 0.23 eV/Å (rms), and took 1 step, which moved atoms by up to 0.04 Å.", "In the supercell the potential has 1.22 eV for the saddle that limits its own easiest path, and on the same structures, with no atom moved, a second potential, PET-OMat, has 1.53 eV.", "The remaining notes are on the crystal's structure and ground state.", "At its size, the gap in r²SCAN is typically 20 to 40% too narrow, by our tests, and can be under half the real one."]}, "run_times": {"this_property": ["HSE06 single point, 9 runs: from 16 s (20 atoms, 36 k-points) to 2.5 min (59 atoms, 9 k-points, charged cell) on 16 vCPUs, summing to 9.8 min.", "r²SCAN single point, 4 runs: from 5 s (20 atoms, 36 k-points) to 21 s (59 atoms, 9 k-points, charged cell) on 4 vCPUs, summing to 46 s.", "r²SCAN single point, 8 runs (59 atoms, 9 k-points, charged cell): 11 to 30 s each on 16 vCPUs, summing to 2.2 min.", "The learned potential PET-MAD, relaxations and nudged elastic bands for a vacancy's hops (59 atoms, at least 2 paths, minima and saddles relaxed again with 239 atoms): 2.0 min on 16 vCPUs (Intel Xeon).", "The learned potential PET-MAD, finite-difference Hessian to precondition DFT's steps, 3 runs (59 atoms): 38 to 42 s each on 4 vCPUs (AMD EPYC), summing to 2.0 min.", "Together these used 3.9 vCPU-hours."]}}